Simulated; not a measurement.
{"material": "Yb₃Si₅ on CdZnTe₂(001)", "family": "semiconductors under one contact", "design": {"semiconductor": "CdZnTe2", "face": "(001)", "contact": "Yb3Si5"}, "name": "Yb₃Si₅ on CdZnTe₂(001)", "semiconductor": "CdZnTe2", "semiconductor_face": "(001)", "contact": "Yb3Si5", "contact_structure": "AlB₂ type with ordered vacancies", "contact_space_group": "P-62m", "spin": "none, so any magnetic order is left out", "terminating_element": null, "segregated_element": null, "method": "Periodic cells of alternating semiconductor and contact, each with two interfaces and its own orientation of the contact, which takes the strain. The learned potential PET-MAD chose each cell's endings and arrangement. Our DFT code then relaxed all but the semiconductor's middle in r²SCAN (PAW, 480 eV). A barrier joins r²SCAN's Fermi level to the bulk's HSE06 band edges through the electrostatic potential in that middle, with spin–orbit coupling in the valence edge. It and the interface energy are means of the cell's two interfaces. The interface energy is against the bulk semiconductor and the strained contact, whose strain energy is the learned potential's, at the chemical potentials given, which are in the middle of any range that is left free, and against the pure element for any added atoms. That with no reservoir has each cell at the potentials that favour it least, of those that the two crystals allow with the difference between the two mixed elements held as given. A relaxation has settled once its forces are under 0.12 eV/Å and the next step promises under 0.03 eV, or once they are under 0.35 eV/Å and two steps have gained under 0.03 eV.", "check_against_measurements": {"summary": "The calculated electron barriers were compared with 84 published values, for cleanly laid metals and a few silicides on 16 semiconductors, and their difference between two semiconductors under one contact was 0.42 eV off (root mean square), or 0.38 eV without two partly finished cases. Diamond, SiC, GaN and ZnO were then set aside, as their barriers had been 0.6 to 1.2 eV off in separate checks of changing the contact, and on the other eleven it was 0.30 eV off, against 0.58 eV for predicting none, with barriers that were 0.16 eV too low on average, and nearly 0.4 eV on ZnS, ZnTe and CdTe. The difference between two contacts on one III–V crystal was worse than predicting none, and so was that between two nitrides or other such compounds on Si or Ge. On Ge, counting a later comparison, six of the seven contacts that were calculated under 0.35 eV measure 0.49 to 0.60. The ordered alloys, InAs, GaSb, AlSb, AlP, BP, BAs, BeTe, CdSe, the polar faces of CdS, compound contacts on any of these but Si and Ge, hole barriers, interface energies and the effect of changing the face are unchecked.", "properties": {"electron barrier": {"bar": "missed, with an error in a change of 0.42 eV, against a bar of 0.40 and 1.50 for predicting no change, once two partly finished cases are counted", "least_change_taken_as_resolved": "0.45 eV"}}, "failed": {"a barrier's change between two contacts on one III–V crystal": "an error in a change of 0.22 eV, against a bar of 0.40 and 0.17 for predicting no change", "a barrier's change between two nitrides or other such compounds on Si or Ge": "an error in a change of 0.36 eV, against a bar of 0.40 and 0.26 for predicting no change"}}, "notes": ["every interface is clean and at 0 K; the search lets the outer 3 to 4 Å of each crystal mix, which for a reactive metal can take up most or all of the contact, as that may be only 11 Å thick", "the search is short and can miss the lowest arrangement, and the barriers have no image lowering or band bending", "the k-mesh is shifted to leave out the zone's centre, so states at a band's very edge aren't sampled; a negative barrier means that the Fermi level lies in the band, and its size is rough", "VASP supplied the band edges' small steps from the k-mesh to the true extrema, and the spin–orbit shift", "the two mixed elements' chemical potentials differ as the energies of formation of CdTe and ZnTe do, or as nearly as the contact allows", "CdZnTe₂ is an ordered crystal, which stands for the alloy with equal parts", "a parent compound's calculated gap is 0.2 to 0.4 eV too narrow, so this crystal's is probably narrower than the real alloy's"], "caution": "Some of these results are doubtful; see the notes after them.", "electron_barrier_eV": 0.28, "hole_barrier_eV": 1.2, "hse06_band_gap_eV": 1.48, "interface_energy_J_per_m2": -0.19, "interface_energy_with_no_reservoir_J_per_m2": 0.44, "values_are": "means over the cells", "cells_without_a_result": 0, "barrier_standard_error_eV": 0.49, "barrier_standard_error_is": "from the difference between a cell's two interfaces", "chemical_potentials_against_the_elements_eV": {"Cd": -0.56, "Zn": -0.56, "Te": -0.56, "Yb": -0.79, "Si": -0.47}, "cells": [{"contact_face": "(10-10)", "contact_strains_percent": [2.3, -5.1], "area_angstrom2": 79.8, "formula": "Cd16Si33Te36Yb25Zn16", "electron_barrier_eV": 0.28, "hole_barrier_eV": 1.2, "interface_energy_J_per_m2": -0.19, "rough_electron_barriers_at_the_semiconductors_upper_and_lower_faces_from_the_field_in_its_middle_eV": [-0.22, 0.77], "depth_of_the_deepest_atom_whose_bonding_differs_from_the_bulks_angstrom": 3.4, "k_mesh": [4, 2, 1], "largest_force_eV_per_angstrom": 0.065, "relaxation_settled": true, "thickest_mixed_layer_angstrom": 2.0, "contact_atoms": 58, "contact_atoms_over_3.6_angstrom_from_the_semiconductors": 42, "structure_from_the_learned_potential": {"lattice_angstrom": [[4.468, 4.468, 0.0], [-8.936, 8.936, 0.0], [-4.18, 1.727, 42.893]], "species": ["Si", "Si", "Si", "Si", "Si", "Yb", "Yb", "Yb", "Si", "Cd", "Te", "Yb", "Yb", "Te", "Yb", "Te", "Cd", "Te", "Cd", "Cd", "Te", "Te", "Te", "Te", "Zn", "Zn", "Zn", "Zn", "Te", "Te", "Te", "Te", "Cd", "Cd", "Cd", "Cd", "Te", "Te", "Te", "Te", "Zn", "Zn", "Zn", "Zn", "Te", "Te", "Te", "Te", "Cd", "Cd", "Cd", "Cd", "Te", "Te", "Te", "Te", "Zn", "Zn", "Zn", "Zn", "Te", "Te", "Te", "Te", "Cd", "Cd", "Cd", "Cd", "Te", "Te", "Te", "Te", "Zn", "Zn", "Zn", "Zn", "Te", "Te", "Te", "Te", "Yb", "Yb", "Yb", "Yb", "Si", "Si", "Si", "Si", "Si", "Si", "Yb", "Yb", "Yb", "Yb", "Yb", "Yb", "Si", "Si", "Si", "Si", "Si", "Si", "Yb", "Yb", "Yb", "Si", "Si", "Si", "Si", "Si", "Si", "Si", "Si", "Si", "Yb", "Yb", "Yb", "Yb", "Yb", "Yb", "Si", "Si", "Si", "Si", "Si", "Si"], "cartesian_positions_angstrom": [[0.143, 1.149, -15.972], [-5.418, 7.186, -15.82], [-2.692, 10.151, -15.925], [0.489, 7.122, -15.927], [-2.389, 4.353, -15.987], [0.655, 4.167, -15.843], [-2.457, 7.248, -15.566], [-5.732, 10.22, -15.557], [-1.769, 2.233, -15.119], [-3.612, 12.406, -14.654], [2.098, 4.111, -12.826], [-4.826, 6.559, -12.599], [0.28, 6.675, -12.644], [-2.281, 8.553, -12.574], [-0.285, 2.041, -12.516], [-6.578, 9.149, -12.414], [-4.088, 10.835, -12.339], [-2.232, 4.672, -12.446], [2.223, 2.53, -10.281], [-2.242, 6.519, -10.196], [-4.181, 11.186, -9.365], [-4.799, 6.692, -9.308], [0.319, 6.7, -9.325], [-0.298, 2.248, -9.301], [-0.001, 8.928, -7.851], [-4.468, 8.928, -7.871], [0.022, 0.03, -7.843], [-0.004, 4.504, -7.835], [-2.234, 8.936, -6.376], [-6.702, 8.936, -6.376], [2.234, 4.468, -6.376], [-2.234, 4.468, -6.376], [-2.234, 6.702, -4.653], [-6.702, 6.702, -4.653], [2.234, 2.234, -4.653], [2.234, 6.702, -4.653], [0.0, 6.702, -2.929], [-4.468, 6.702, -2.929], [-4.468, 11.169, -2.929], [0.0, 2.234, -2.929], [0.0, 8.936, -1.464], [-4.468, 8.936, -1.464], [0.0, 0.0, -1.464], [0.0, 4.468, -1.464], [-2.234, 8.936, 0.0], [-6.702, 8.936, 0.0], [2.234, 4.468, 0.0], [-2.234, 4.468, 0.0], [-2.234, 6.702, 1.724], [-6.702, 6.702, 1.724], [2.234, 2.234, 1.724], [2.234, 6.702, 1.724], [0.0, 6.702, 3.447], [-4.468, 6.702, 3.447], [-4.468, 11.169, 3.447], [0.0, 2.234, 3.447], [0.0, 8.936, 4.912], [-4.468, 8.936, 4.912], [0.0, 0.0, 4.912], [0.0, 4.468, 4.912], [-2.234, 8.936, 6.376], [-6.702, 8.936, 6.376], [2.234, 4.468, 6.376], [-2.234, 4.468, 6.376], [-2.263, 6.696, 8.05], [-6.782, 6.708, 8.062], [2.333, 2.23, 8.064], [2.264, 6.707, 8.048], [0.055, 2.162, 9.769], [0.0, 6.688, 9.773], [-4.518, 6.743, 9.782], [-4.459, 11.161, 9.954], [-4.572, 8.863, 11.336], [0.153, 4.396, 11.104], [-0.144, 8.971, 11.113], [4.624, 4.522, 11.334], [-2.228, 4.453, 12.495], [2.206, 4.473, 12.95], [-6.675, 8.951, 13.02], [-2.209, 8.894, 12.963], [-4.433, 11.203, 13.962], [-0.004, 6.676, 13.602], [-0.385, 2.558, 14.322], [-4.088, 6.298, 14.347], [-1.416, 5.234, 16.182], [-3.093, 3.564, 16.126], [-4.55, 8.356, 16.565], [1.712, 2.094, 16.544], [0.082, 0.459, 16.501], [-6.172, 6.723, 16.556], [-1.585, 8.249, 16.56], [1.599, 5.06, 16.525], [-4.45, 11.129, 17.253], [-0.761, 2.953, 18.334], [-3.691, 5.891, 18.376], [-6.692, 8.908, 18.726], [2.118, 2.961, 18.761], [-0.775, 5.854, 18.468], [-3.693, 8.787, 18.785], [3.79, 4.576, 18.801], [0.826, 7.471, 18.427], [-2.073, 10.454, 18.858], [1.498, 5.292, 20.65], [-1.365, 8.095, 20.634], [-4.5, 11.15, 20.781], [1.134, 1.98, 20.716], [-1.719, 4.884, 20.558], [-4.705, 7.794, 20.722], [3.789, 4.505, 22.759], [0.789, 7.429, 22.71], [-2.107, 10.464, 22.531], [2.129, 2.954, 22.704], [-0.8, 5.811, 22.66], [-3.715, 8.846, 22.67], [-0.797, 2.938, 22.84], [-3.679, 5.864, 22.79], [-6.702, 8.915, 22.799], [1.434, 5.147, 24.823], [-1.513, 8.128, 24.655], [-4.444, 11.162, 24.872], [-0.124, 0.712, 24.941], [-3.065, 3.58, 24.896], [-5.959, 6.562, 24.723], [1.548, 2.195, 24.833], [-1.459, 5.2, 24.908], [-4.463, 8.226, 24.804]]}, "structure_relaxed_in_r2scan": {"lattice_angstrom": [[4.468, 4.468, 0.0], [-8.936, 8.936, 0.0], [-4.157, 1.668, 42.268]], "species": ["Si", "Si", "Si", "Si", "Si", "Yb", "Yb", "Yb", "Si", "Cd", "Te", "Yb", "Yb", "Te", "Yb", "Te", "Cd", "Te", "Cd", "Cd", "Te", "Te", "Te", "Te", "Zn", "Zn", "Zn", "Zn", "Te", "Te", "Te", "Te", "Cd", "Cd", "Cd", "Cd", "Te", "Te", "Te", "Te", "Zn", "Zn", "Zn", "Zn", "Te", "Te", "Te", "Te", "Cd", "Cd", "Cd", "Cd", "Te", "Te", "Te", "Te", "Zn", "Zn", "Zn", "Zn", "Te", "Te", "Te", "Te", "Cd", "Cd", "Cd", "Cd", "Te", "Te", "Te", "Te", "Zn", "Zn", "Zn", "Zn", "Te", "Te", "Te", "Te", "Yb", "Yb", "Yb", "Yb", "Si", "Si", "Si", "Si", "Si", "Si", "Yb", "Yb", "Yb", "Yb", "Yb", "Yb", "Si", "Si", "Si", "Si", "Si", "Si", "Yb", "Yb", "Yb", "Si", "Si", "Si", "Si", "Si", "Si", "Si", "Si", "Si", "Yb", "Yb", "Yb", "Yb", "Yb", "Yb", "Si", "Si", "Si", "Si", "Si", "Si"], "cartesian_positions_angstrom": [[0.216, 1.333, -15.794], [-5.358, 7.138, -15.603], [-2.717, 10.187, -15.659], [0.414, 7.175, -15.682], [-2.462, 4.431, -15.812], [0.512, 4.258, -15.818], [-2.479, 7.309, -15.699], [-5.732, 10.144, -15.587], [-1.79, 2.28, -15.008], [-3.775, 12.475, -14.593], [2.046, 4.169, -12.811], [-4.698, 6.517, -12.587], [0.281, 6.674, -12.589], [-2.211, 8.52, -12.625], [-0.226, 2.013, -12.592], [-6.544, 9.058, -12.424], [-4.117, 10.762, -12.434], [-2.188, 4.59, -12.316], [2.24, 2.43, -10.419], [-2.222, 6.596, -10.247], [-4.186, 11.183, -9.372], [-4.783, 6.703, -9.324], [0.327, 6.708, -9.307], [-0.275, 2.228, -9.345], [0.001, 8.944, -7.868], [-4.478, 8.95, -7.892], [0.02, 0.029, -7.874], [-0.006, 4.477, -7.872], [-2.234, 8.936, -6.376], [-6.702, 8.936, -6.376], [2.234, 4.468, -6.376], [-2.234, 4.468, -6.376], [-2.234, 6.702, -4.653], [-6.702, 6.702, -4.653], [2.234, 2.234, -4.653], [2.234, 6.702, -4.653], [0.0, 6.702, -2.929], [-4.468, 6.702, -2.929], [-4.468, 11.169, -2.929], [0.0, 2.234, -2.929], [0.0, 8.936, -1.464], [-4.468, 8.936, -1.464], [0.0, 0.0, -1.464], [0.0, 4.468, -1.464], [-2.234, 8.936, 0.0], [-6.702, 8.936, 0.0], [2.234, 4.468, 0.0], [-2.234, 4.468, 0.0], [-2.234, 6.702, 1.724], [-6.702, 6.702, 1.724], [2.234, 2.234, 1.724], [2.234, 6.702, 1.724], [0.0, 6.702, 3.447], [-4.468, 6.702, 3.447], [-4.468, 11.169, 3.447], [0.0, 2.234, 3.447], [0.0, 8.936, 4.912], [-4.468, 8.936, 4.912], [0.0, 0.0, 4.912], [0.0, 4.468, 4.912], [-2.234, 8.936, 6.376], [-6.702, 8.936, 6.376], [2.234, 4.468, 6.376], [-2.234, 4.468, 6.376], [-2.259, 6.694, 8.116], [-6.771, 6.706, 8.134], [2.309, 2.229, 8.132], [2.257, 6.709, 8.114], [0.042, 2.196, 9.86], [0.0, 6.697, 9.85], [-4.509, 6.723, 9.869], [-4.467, 11.16, 10.014], [-4.608, 8.857, 11.469], [0.134, 4.423, 11.275], [-0.153, 8.962, 11.289], [4.613, 4.528, 11.456], [-2.233, 4.45, 12.646], [2.186, 4.514, 13.103], [-6.708, 8.922, 13.114], [-2.192, 8.86, 13.116], [-4.49, 11.182, 14.23], [-0.015, 6.67, 13.77], [-0.509, 2.635, 14.573], [-4.008, 6.187, 14.603], [-1.395, 5.256, 16.173], [-3.129, 3.54, 16.171], [-4.539, 8.423, 16.48], [1.76, 2.112, 16.484], [0.052, 0.463, 16.516], [-6.168, 6.7, 16.591], [-1.585, 8.264, 16.688], [1.599, 5.064, 16.646], [-4.412, 11.168, 17.35], [-0.746, 2.956, 18.299], [-3.697, 5.917, 18.334], [-6.674, 8.928, 18.543], [2.136, 2.949, 18.685], [-0.775, 5.866, 18.449], [-3.71, 8.818, 18.702], [3.82, 4.599, 18.868], [0.846, 7.505, 18.533], [-2.053, 10.514, 18.958], [1.368, 5.149, 20.477], [-1.509, 7.993, 20.459], [-4.603, 11.046, 20.606], [1.097, 1.868, 20.553], [-1.758, 4.882, 20.448], [-4.822, 7.742, 20.56], [3.844, 4.555, 22.268], [0.838, 7.495, 22.217], [-2.039, 10.562, 21.952], [2.152, 2.984, 22.394], [-0.771, 5.851, 22.421], [-3.673, 8.888, 22.369], [-0.767, 2.961, 22.628], [-3.659, 5.903, 22.581], [-6.68, 8.936, 22.608], [1.47, 5.17, 24.388], [-1.501, 8.153, 24.278], [-4.454, 11.149, 24.405], [-0.129, 0.666, 24.508], [-3.052, 3.611, 24.422], [-6.002, 6.532, 24.242], [1.526, 2.238, 24.479], [-1.427, 5.238, 24.628], [-4.437, 8.195, 24.448]]}}], "notes_on_the_results": {"notes": ["in cell 1 the two interfaces together are rich in the semiconductor's anions, as the search could choose among a face's endings and add atoms; a real contact with fewer to draw on could have another barrier", "at electron barriers under 0.16 eV the Fermi level is inside r²SCAN's own conduction band, whose electrons may hold the barrier up", "in its cell the two crystals have mixed, so the interface isn't abrupt: the barrier there is that of the mixed layer found, and not of the contact's own crystal and face, and the interface energy includes the heat of that reaction, as far as this thin cell and short search let it go", "the search could add or remove atoms at the chemical potentials given, as if from a reservoir, and the interface energy includes what that gained; had the two crystals been their only source, with pure elements left over or the alloy's proportions shifted, the same cells would give 0.44 J/m², or less if those elements reacted in turn", "the learned potential has this contact's own cell up to 6% from r²SCAN's, so its choice of cells, and the strain energy that the interface energy rests on, are less sure", "along (001) this ordered alloy is a stack of pure planes, and the search tried only three of each face's four endings, so which parent compound's layer meets the contact, and a surplus of up to a plane, may come from that limit or from only a slight preference"]}, "run_times": ["structure search with the learned potential PET-MAD (126 atoms): 992 s on 16 vCPUs (AMD EPYC).", "r²SCAN relaxation in our DFT code (126 atoms): 3,089 s on 16 vCPUs (AMD EPYC).", "r²SCAN single point in our DFT code (126 atoms): 2,465 s on 16 vCPUs (AMD EPYC)."]}